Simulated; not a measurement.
{"formula": "KLiSeCl6", "space_group": "P312", "property": "Bader charges", "method": {"name": "r²SCAN+rVV10, with Bader's analysis of the density", "program": "our DFT code", "known_error": "In our tests on over 100 crystals, our DFT code's and VASP's mean charges of an element differed by 0.01 e in the median, and by about 0.3 e at most, in perchlorates, where our DFT code's match a calculation with all the electrons."}, "notes": ["A Bader charge is not an oxidation state: in a salt it's usually smaller, and in an alloy it also counts how the atoms share the space.", "Our own script averages the atoms' charges, and gives any maximum of the density on a bond between two like atoms of a non-metal or metalloid to those atoms.", "The remaining notes are on the crystal's structure and ground state.", "The gap of a halide in r²SCAN+rVV10 is typically 25 to 35% too narrow, by our tests."], "values": {"mean_charges_e": {"K": 0.87, "Li": 0.91, "Se": 1.31, "Cl": -0.52}, "mean_basin_volumes_Å3": {"K": 21.7, "Li": 3.5, "Se": 13.5, "Cl": 32.4}}, "structure": {"cell": {"a": 6.411, "c": 6.743}, "sites": [["K", "1a", 0, 0, 0], ["Li", "1d", "1/3", "2/3", 0.5], ["Se", "1f", "2/3", "1/3", 0.5], ["Cl", "6l", 0.3743, 0.0127, 0.7075]], "relaxed_in": "r²SCAN+rVV10", "starting_structure": "a calculated one from the Alexandria database"}, "ground_state": {"method": "r²SCAN+rVV10", "program": "our DFT code", "energy_above_hull_meV_per_atom": 51, "magnetic_order": "none"}, "notes_on_the_results": {"notes": ["The basins leave out 3% of the cell, where the density is under 0.001 electrons per bohr³."]}, "run_times": {"this_property": ["Our DFT code, r²SCAN+rVV10 single point with Bader charges (9 atoms, 192 k-points): 32 s on 4 vCPUs (Intel Xeon)."]}}